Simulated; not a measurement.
{"formula": "Cu2ZnO4", "space_group": "I4_1/a", "property": "lattice thermal conductivity", "of": {"temperature_K": 300}, "method": {"name": "the phonons' Boltzmann equation with three-phonon, four-phonon and isotope scattering, and wave-like tunnelling between branches, on forces from r²SCAN", "program": "The DFT code, phono3py 4.13 and FourPhonon 1.3, with our own scripts for the force constants", "known_error": "In our test of r²SCAN near 300 K on 44 crystals that are bonded in three dimensions, it lay typically 13% above single crystals' measured values and 50% above polycrystals', and one in ten was off by a factor of 2."}, "notes": ["The crystal is taken as perfectly ordered, and any mixing of its elements on one kind of site, as in a solid solution, would usually lower the conductivity, and greatly if their masses differ widely.", "The conductivity is a mean over directions, for the perfect lattice as it is at 0 K, whether or not that survives to this temperature.", "The force constants were fitted to the forces in 100 randomly displaced supercells, with Born charges found by perturbation theory with r²SCAN.", "The strongest bonds set the cubic forces' share, which says little of a loosely held atom.", "The carriers' medians are weighted by the heat that each mode carries, and that of the free path needn't be the product of the other two. These medians follow whichever modes still carry the heat, so more scattering can raise them.", "Branches are counted from the lowest at each wavevector.", "The phonons' mesh has 490 wavevectors, and a listed mode's share of the heat is that of all its equivalent wavevectors together. The modes nearest Γ also stand for the longer waves that the mesh misses, so their shares, and those of the lowest frequencies, depend on the mesh.", "Tunnelling between branches is in the conductivity, and is left out of the shares of the heat and of the medians.", "Wavevectors q are in the reciprocal axes of the conventional cell.", "The remaining notes are on the crystal's structure and ground state.", "The gap of an oxide of Zn, Cd, In or tetravalent Sn in r²SCAN is often half the real one."], "values": {"conductivity_W_per_m_K": 9.0, "conductivity_by_axis_W_per_m_K": {"a": 8.3, "b": 8.3, "c": 10}, "isotopically_pure_conductivity_W_per_m_K": 9.1, "conductivity_in_100_nm_grains_W_per_m_K": 5.6, "conductivity_by_axis_within_one_100_nm_grain_W_per_m_K": {"a": 5.1, "b": 5.1, "c": 6.6}, "frequency_below_which_heat_is_carried_in_100_nm_grains_cm-1": {"50%": 83, "90%": 236}, "percent_of_heat_by_the_lowest_three_branches_in_100_nm_grains": 69, "lattice_thermal_diffusivity_mm2_per_s": 2.9, "isochoric_heat_capacity_MJ_per_m3_K": 3.11, "heat_carriers": {"median_free_path_nm": 52, "median_speed_km_per_s": 3.0, "median_lifetime_ps": 13, "percent_of_heat_capacity_that_carries_half_the_heat": 0.72}, "frequency_below_which_heat_is_carried_cm-1": {"50%": 63, "90%": 186}, "percent_of_heat_by_frequency_cm-1": {"0 to 50": 36, "50 to 100": 41, "100 to 150": 9, "150 to 200": 6, "200 to 250": 2, "250 to 300": 1, "over 300": 4}, "percent_of_heat_by_branch": {"1": 25, "2": 32, "3": 23, "4": 1, "5": 2, "6": 2, "7 to 42": 15}, "modes_that_carry_the_most_heat": [{"branch": 3, "at": "q = (1/7, 0, 0)", "equivalent_wavevectors": 4, "frequency_cm-1": 47, "speed_km_per_s": 5.7, "lifetime_ps": 41, "percent_of_heat": 6.7}, {"branch": 2, "at": "q = (1/7, 0, 0)", "equivalent_wavevectors": 4, "frequency_cm-1": 28, "speed_km_per_s": 3.5, "lifetime_ps": 92, "percent_of_heat": 5.6}, {"branch": 3, "at": "q = (1/7, 0, 1/5)", "equivalent_wavevectors": 8, "frequency_cm-1": 77, "speed_km_per_s": 6.4, "lifetime_ps": 14, "percent_of_heat": 4.8}, {"branch": 2, "at": "q = (1/7, 0, 1/5)", "equivalent_wavevectors": 8, "frequency_cm-1": 34, "speed_km_per_s": 3.1, "lifetime_ps": 38, "percent_of_heat": 3.1}, {"branch": 2, "at": "q = (1/7, 1/7, 1/5)", "equivalent_wavevectors": 8, "frequency_cm-1": 43, "speed_km_per_s": 3.1, "lifetime_ps": 39, "percent_of_heat": 3.0}, {"branch": 3, "at": "q = (1/7, 1/7, 1/5)", "equivalent_wavevectors": 8, "frequency_cm-1": 89, "speed_km_per_s": 5.9, "lifetime_ps": 11, "percent_of_heat": 2.9}, {"branch": 2, "at": "q = (0, 0, 1/5)", "equivalent_wavevectors": 2, "frequency_cm-1": 29, "speed_km_per_s": 3.5, "lifetime_ps": 93, "percent_of_heat": 2.9}, {"branch": 1, "at": "q = (0, 0, 1/5)", "equivalent_wavevectors": 2, "frequency_cm-1": 29, "speed_km_per_s": 3.5, "lifetime_ps": 93, "percent_of_heat": 2.9}], "heat_capacity_weighted_anharmonic_linewidth_percent_of_frequency": 1.3, "cubic_forces_at_classical_thermal_displacements_percent_of_harmonic": 16, "four_phonon_percent_of_heat_carrying_phonons_scattering": 6, "tunnelling_percent_of_conductivity": 4}, "structure": {"origin_choice": 2, "cell": {"a": 5.924, "c": 8.123}, "sites": [["Cu", "8c", 0, 0, 0], ["Zn", "4b", 0, 0.25, 0.625], ["O", "16f", 0.0654, 0.0016, 0.2213]], "relaxed_in": "r²SCAN", "starting_structure": "a calculated one from the Materials Project"}, "ground_state": {"method": "r²SCAN", "program": "dft", "energy_above_hull_meV_per_atom": 79, "magnetic_order": "none"}, "notes_on_the_results": {"notes": ["The conductivity would be 7% higher without four-phonon scattering, and 1% lower in the relaxation-time approximation.", "Our own correction for the longest sound waves, which phono3py's mesh samples poorly, gives 16% of the conductivity.", "The grains' walls are taken to scatter every phonon. The conductivity in grains includes 0.40 W/(m K) of tunnelling, which was calculated again with the walls' scattering added to the modes' widths. The values by axis within one grain include tunnelling.", "Tunnelling isn't calculated again for the mean values without four-phonon scattering and with one isotope of each element, but is held at 0.40 W/(m K).", "By the fitted force constants, the lowest optical mode at Γ is 136 cm⁻¹, with 41% of its kinetic energy on Cu, 35% on Zn and 23% on O; and the lowest mode of the waves that double the cell, at q = (1/2, 0, 1/2), is 76 cm⁻¹, moving the atoms mostly perpendicular to c, with 48% of its kinetic energy on Cu, 28% on O and 24% on Zn. A mode can be low because its atoms are heavy, so these shares needn't show which atom is held most loosely.", "A separate calculation of its harmonic spectrum, by frozen waves, found no imaginary mode at its own wavevectors.", "The remaining notes are on the crystal's structure and ground state.", "The crystal lies 79 meV per atom above another structure of this formula, one from the Materials Project in space group Fd-3m."]}, "run_times": {"this_property": ["Drawing of randomly displaced supercells: 3 s on 4 vCPUs (AMD EPYC).", "r²SCAN single point, 104 runs: from 12 s (42 atoms, 45 k-points) to 3.6 min (70 atoms, 72 k-points) on 16 vCPUs, summing to 67 min.", "r²SCAN DFPT permittivity and Born charges with their ground state (14 atoms, 7×7×7 k-mesh, further k-points of its own for the field's response): 16 s on 16 vCPUs (AMD EPYC).", "phono3py and FourPhonon, phonon Boltzmann transport with three-phonon scattering and randomly sampled four-phonon processes, after a fit of force constants to given forces (14 atoms, 490 three-phonon q-points): 4.3 min on 16 vCPUs (AMD EPYC).", "Together these used 19 vCPU-hours."]}}